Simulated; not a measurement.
{"material": "amorphous SiO₂/largely crystalline HfO₂ with an oxide layer of 50% Pm and 50% Zr, at 3.6×10¹⁴ cations/cm²", "family": "thinner and thicker dipole layers between amorphous silica and largely crystalline hafnia", "design": {"dopant": "Pm", "codopant": "Zr", "share": 50, "cations": 4}, "added_cations_1e14_per_cm2": {"Pm": 1.81, "Zr": 1.81}, "method": "Learned potentials made this structure. NEP89 quenched the two films, and PET-MAD relaxed them, and then, with every mass set to 25 u, melted the middle of the stack at 5000 K, held it at 3200 K for 4.5 ps, cooled it to 1400 K in 9 ps and then to 100 K, and relaxed it. r²SCAN in our DFT code at 500 eV (PAW, Γ point, dipole correction) then relaxed it for up to 12 steps, towards 0.12 eV/Å. Atoms tagged 0 stayed where the potentials put them, and those tagged 2 moved as one body. The undoped stacks' and crystalline oxides' values were calculated beforehand in our DFT code, with the same PAW files. A threshold shift is the vacuum step of a blank, which is the same stack with a layer of HfO₂, less this stack's. The learned potential is poor for open 4f shells, so it melted La in place of Pm, and only the DFT relaxation tells the two apart. There Pm is trivalent, with its 4f electrons held in the core, so their levels are left out of the gap. The blank's layer has as many cations as this one. What HSE06 adds to the blank is taken from a blank with eight. No cell was tested for whether bonds still join the silica to the hafnia.", "check_against_measurements": "At this dose the method failed its check. With La, Al and Y, mean shifts from the blank were 0.165 V off, where predicting no shift gives 0.166, though the three came out in the measured order. From the stack with no layer, which wasn't the check's zero, they were 0.05 V off. The measured values were interpolated or scaled from other doses, and the other elements and quantities are unchecked at this one. No measured shift was compared for Pm. No measured shift was compared for Zr.", "limits": "There is no silicon channel, gate metal or fixed charge, and the layer was put at the interface by hand. The potentials have no explicit long-range electrostatics. PET-MAD's energies favour large dipoles more than r²SCAN's do, so it probably exaggerates differences between layers. The slab's free faces can set its gap. The melt's height is fixed by an assumed volume for each oxide, which the added thickness mostly repeats.", "note": "This is one small glass. Its step scatters from glass to glass by 0.6 to 1.2 V, depending on the layer, so only the mean of many is a prediction. A state's shares are as our DFT code divides it among the atoms, and another division would give other shares.", "caution": "Some of these results are doubtful; see the notes after them.", "zero_of_the_shifts": "The blank only adds HfO₂ to HfO₂, which should shift nothing, yet its vacuum step lies 0.21 ± 0.05 V from that of the stack with no layer, for an unknown cause. So the zero of these shifts is unsure by about that much, and those from the blank were mostly more negative than the measured ones.", "threshold_shift_of_all_cells_V": {"mean": -0.258, "standard_error": 0.069, "cells": 127, "mean_from_the_stack_with_no_layer": -0.045}, "r2SCAN": {"vacuum_step_hafnia_less_silica_eV": -1.542, "slab_gap_eV": 4.263, "highest_filled_state_shares": {"Si": 0.03, "O": 0.95, "Hf": 0.0, "Zr": 0.0, "Pm": 0.01}, "lowest_empty_state_shares": {"Si": 0.0, "O": 0.4, "Hf": 0.6, "Zr": 0.0, "Pm": 0.0}, "threshold_shift_V": 0.309, "largest_force_left_eV_per_angstrom": 0.105, "dopants": {"Pm": {"effective_coordination_number": 5.77, "oxygen_bond_angstrom": 2.397, "share_of_its_oxygens_on_Si": 0.46, "share_of_its_oxygens_on_Hf": 0.69}, "Zr": {"effective_coordination_number": 4.18, "oxygen_bond_angstrom": 2.001, "share_of_its_oxygens_on_Si": 0.78, "share_of_its_oxygens_on_Hf": 0.33}}, "Si_O_Si_bridges": 41, "oxygens_on_one_Si": 14, "O_O_bonds": 0}, "structure_from_the_learned_potentials": {"cell_angstrom": [10.5, 10.5, 28.0], "elements": "Si Si O O Si O Si O Si Si O O O O O O Si O O Si O O Si O O O O O Si O O O O Si O O Si Si O O Si O Si Si O O Si Si O O O O O O Si O O O O O O O Si O O Si O Si Si O O Si O O O Hf Hf O Hf Hf O Hf Hf O O O O O O Hf O O O O O O O O O Hf Hf O O O Hf Hf O O O Hf O O O O Hf O Hf O O Hf Hf O Hf Hf Hf Hf O O O O O Hf O Hf O O O O O Hf O O O Hf Zr Zr O O O Pm O O O O Pm", "tags": "10101111000111100010000110110000000110011110001110101001110001100001000111221222111212212211122122212112111212222121112212112121112222112121112211111111111", "positions_angstrom": [[0.306, 5.319, 11.041], [3.743, 7.962, 6.252], [9.933, 6.334, 10.106], [6.683, 7.696, 8.147], [8.89, 9.042, 12.231], [1.31, 7.983, 9.495], [4.74, 1.296, 12.472], [2.716, 5.62, 9.255], [7.82, 4.75, 7.305], [2.595, 2.684, 7.581], [5.491, 1.182, 6.418], [1.676, 6.168, 11.505], [4.127, 5.421, 12.87], [3.392, 0.839, 13.244], [6.136, 9.593, 10.156], [7.615, 5.301, 8.823], [2.109, 6.927, 8.561], [10.08, 1.79, 8.418], [6.242, 6.885, 10.538], [6.416, 6.373, 9.031], [4.412, 10.348, 8.38], [3.906, 3.559, 7.901], [4.159, 0.345, 6.844], [5.95, 0.538, 13.172], [4.58, 8.281, 11.9], [9.396, 4.462, 7.142], [4.828, 2.94, 12.727], [4.598, 1.053, 10.875], [6.806, 7.455, 6.535], [1.114, 6.364, 7.429], [6.284, 1.548, 8.915], [2.072, 2.208, 9.018], [2.573, 7.153, 5.4], [4.028, 4.717, 9.022], [5.128, 5.672, 8.369], [0.39, 3.934, 10.115], [10.168, 7.867, 9.622], [6.64, 1.864, 7.349], [7.368, 5.939, 6.28], [3.069, 3.84, 17.022], [2.19, 0.848, 14.303], [10.226, 4.977, 12.5], [10.3, 1.168, 12.512], [9.496, 8.738, 6.607], [3.752, 9.564, 5.952], [1.523, 3.654, 6.908], [3.841, 4.041, 12.019], [0.554, 2.368, 9.648], [4.329, 4.134, 10.491], [0.493, 5.216, 5.212], [9.609, 8.408, 13.496], [6.892, 3.44, 7.072], [2.341, 3.584, 12.405], [9.544, 8.254, 8.168], [1.056, 6.641, 5.837], [7.325, 8.58, 12.194], [9.578, 8.836, 10.761], [0.333, 1.454, 10.99], [3.296, 7.754, 7.816], [2.926, 1.389, 6.691], [8.011, 1.134, 6.952], [10.082, 2.461, 13.424], [6.135, 7.831, 15.731], [10.473, 7.84, 5.655], [5.292, 7.533, 5.919], [9.605, 1.288, 6.924], [10.063, 10.273, 6.542], [5.356, 0.385, 9.595], [0.107, 3.94, 6.204], [7.954, 8.522, 6.065], [10.096, 2.412, 5.815], [6.053, 8.371, 11.22], [0.547, 2.259, 19.066], [0.603, 9.28, 19.228], [1.913, 3.958, 20.971], [8.633, 0.457, 22.353], [6.908, 2.258, 17.222], [4.631, 7.463, 20.778], [3.386, 0.459, 22.362], [6.047, 2.208, 21.252], [0.476, 3.897, 17.071], [2.833, 8.457, 16.003], [1.646, 2.213, 17.203], [9.884, 3.961, 20.767], [8.526, 1.964, 18.546], [9.883, 0.46, 20.771], [4.682, 2.212, 22.729], [5.622, 9.152, 19.277], [4.632, 0.463, 20.775], [0.8, 5.709, 21.253], [0.298, 0.735, 16.934], [9.072, 9.148, 17.737], [7.901, 0.932, 15.857], [9.881, 7.46, 20.768], [1.912, 7.461, 20.972], [1.944, 2.317, 15.007], [9.93, 2.212, 22.727], [7.49, 9.21, 22.776], [7.49, 5.705, 22.782], [6.168, 0.24, 15.135], [6.047, 9.209, 21.255], [5.868, 5.719, 19.122], [3.203, 1.863, 18.483], [2.24, 2.209, 22.788], [6.99, 5.657, 17.425], [9.813, 0.375, 18.621], [3.289, 5.635, 18.872], [2.241, 9.21, 22.787], [2.492, 10.419, 15.588], [3.385, 7.459, 22.364], [7.162, 0.459, 20.961], [4.632, 3.966, 20.777], [1.912, 0.459, 20.974], [3.426, 9.096, 17.983], [0.799, 2.209, 21.256], [5.754, 2.231, 19.066], [1.907, 5.574, 17.223], [4.84, 8.764, 15.336], [9.931, 9.205, 22.727], [8.636, 7.456, 22.354], [9.638, 3.929, 18.555], [7.489, 2.207, 22.776], [4.502, 0.231, 18.672], [4.533, 7.418, 18.643], [0.798, 9.208, 21.256], [10.154, 7.605, 18.549], [7.162, 3.959, 20.962], [5.65, 0.456, 17.123], [8.716, 6.081, 18.334], [2.386, 7.92, 14.136], [7.159, 7.457, 20.969], [3.385, 3.959, 22.363], [9.931, 5.706, 22.724], [8.635, 3.956, 22.352], [3.642, 6.718, 16.698], [5.718, 2.29, 15.394], [4.682, 5.71, 22.739], [5.637, 4.073, 17.221], [2.239, 5.71, 22.783], [4.279, 3.811, 18.708], [8.136, 3.96, 17.114], [6.178, 7.613, 17.37], [4.684, 9.212, 22.733], [6.045, 5.707, 21.26], [0.909, 3.976, 13.762], [3.06, 7.137, 12.529], [1.818, 5.152, 15.108], [6.347, 6.225, 15.412], [0.61, 5.666, 18.994], [9.537, 9.718, 15.331], [1.026, 7.506, 16.964], [0.885, 0.311, 13.47], [8.997, 0.19, 12.489], [7.277, 8.882, 15.252], [4.528, 4.215, 15.112]]}, "structure_after_r2SCAN": {"cell_angstrom": [10.5, 10.5, 28.0], "elements": "Si Si O O Si O Si O Si Si O O O O O O Si O O Si O O Si O O O O O Si O O O O Si O O Si Si O O Si O Si Si O O Si Si O O O O O O Si O O O O O O O Si O O Si O Si Si O O Si O O O Hf Hf O Hf Hf O Hf Hf O O O O O O Hf O O O O O O O O O Hf Hf O O O Hf Hf O O O Hf O O O O Hf O Hf O O Hf Hf O Hf Hf Hf Hf O O O O O Hf O Hf O O O O O Hf O O O Hf Zr Zr O O O Pm O O O O Pm", "tags": "10101111000111100010000110110000000110011110001110101001110001100001000111221222111212212211122122212112111212222121112212112121112222112121112211111111111", "positions_angstrom": [[0.262, 5.242, 11.016], [3.743, 7.962, 6.252], [9.922, 6.287, 10.086], [6.683, 7.696, 8.147], [8.861, 8.914, 12.182], [1.302, 7.959, 9.509], [4.676, 1.169, 12.38], [2.719, 5.62, 9.253], [7.82, 4.75, 7.305], [2.595, 2.684, 7.581], [5.491, 1.182, 6.418], [1.644, 6.054, 11.477], [4.07, 5.264, 12.882], [3.335, 0.59, 13.062], [6.111, 9.58, 10.167], [7.615, 5.301, 8.823], [2.109, 6.927, 8.561], [10.08, 1.79, 8.418], [6.217, 6.861, 10.532], [6.416, 6.373, 9.031], [4.412, 10.348, 8.38], [3.906, 3.559, 7.901], [4.159, 0.345, 6.844], [5.903, 0.364, 12.983], [4.532, 8.208, 11.872], [9.396, 4.462, 7.142], [4.727, 2.8, 12.725], [4.532, 1.061, 10.783], [6.806, 7.455, 6.535], [1.114, 6.364, 7.429], [6.284, 1.548, 8.915], [2.072, 2.208, 9.018], [2.573, 7.153, 5.4], [4.028, 4.717, 9.022], [5.128, 5.672, 8.369], [0.342, 3.871, 10.09], [10.161, 7.819, 9.602], [6.64, 1.864, 7.349], [7.368, 5.939, 6.28], [3.13, 3.529, 16.815], [2.203, 0.616, 14.187], [10.182, 4.86, 12.465], [10.276, 1.021, 12.482], [9.496, 8.738, 6.607], [3.752, 9.564, 5.952], [1.523, 3.654, 6.908], [3.785, 3.926, 11.97], [0.553, 2.314, 9.652], [4.346, 4.109, 10.479], [0.493, 5.216, 5.212], [9.615, 8.217, 13.385], [6.892, 3.44, 7.072], [2.273, 3.442, 12.24], [9.544, 8.254, 8.168], [1.056, 6.641, 5.837], [7.287, 8.502, 12.179], [9.525, 8.786, 10.706], [0.318, 1.357, 10.97], [3.296, 7.754, 7.816], [2.926, 1.389, 6.691], [8.011, 1.134, 6.952], [10.054, 2.308, 13.395], [6.155, 7.521, 15.492], [10.473, 7.84, 5.655], [5.292, 7.533, 5.919], [9.605, 1.288, 6.924], [10.063, 10.273, 6.542], [5.36, 0.375, 9.575], [0.107, 3.94, 6.204], [7.954, 8.522, 6.065], [10.096, 2.412, 5.815], [6.009, 8.34, 11.212], [0.608, 1.908, 18.827], [0.65, 8.951, 18.997], [1.971, 3.614, 20.737], [8.691, 0.113, 22.119], [6.946, 1.947, 16.972], [4.689, 7.118, 20.543], [3.444, 0.115, 22.128], [6.105, 1.864, 21.018], [0.538, 3.564, 16.846], [2.842, 8.207, 15.882], [1.723, 1.87, 16.972], [9.942, 3.617, 20.533], [8.577, 1.614, 18.291], [9.941, 0.116, 20.536], [4.74, 1.868, 22.495], [5.7, 8.815, 19.043], [4.69, 0.119, 20.541], [0.858, 5.365, 21.018], [0.323, 0.424, 16.672], [9.142, 8.84, 17.477], [7.897, 0.662, 15.569], [9.939, 7.116, 20.534], [1.97, 7.117, 20.738], [2.001, 2.113, 14.821], [9.988, 1.868, 22.493], [7.548, 8.866, 22.542], [7.548, 5.361, 22.548], [6.143, -0.067, 14.916], [6.105, 8.865, 21.02], [5.949, 5.401, 18.886], [3.276, 1.536, 18.261], [2.298, 1.865, 22.554], [7.051, 5.347, 17.173], [9.878, 0.054, 18.391], [3.358, 5.303, 18.668], [2.299, 8.866, 22.553], [2.609, 10.25, 15.501], [3.443, 7.115, 22.13], [7.22, 0.115, 20.727], [4.69, 3.622, 20.543], [1.97, 0.115, 20.74], [3.469, 8.792, 17.825], [0.857, 1.865, 21.022], [5.821, 1.911, 18.83], [1.97, 5.266, 17.044], [4.846, 8.45, 15.121], [9.989, 8.861, 22.493], [8.694, 7.111, 22.12], [9.702, 3.593, 18.31], [7.547, 1.862, 22.542], [4.576, -0.096, 18.453], [4.603, 7.093, 18.42], [0.856, 8.864, 21.022], [10.198, 7.288, 18.313], [7.22, 3.615, 20.728], [5.737, 0.104, 16.921], [8.782, 5.777, 18.054], [2.283, 7.822, 14.022], [7.217, 7.113, 20.735], [3.443, 3.615, 22.129], [9.989, 5.362, 22.49], [8.693, 3.612, 22.118], [3.681, 6.451, 16.508], [5.653, 1.961, 15.241], [4.74, 5.366, 22.505], [5.698, 3.784, 16.984], [2.297, 5.366, 22.549], [4.352, 3.483, 18.477], [8.19, 3.635, 16.901], [6.221, 7.291, 17.129], [4.742, 8.868, 22.499], [6.103, 5.363, 21.026], [0.892, 3.812, 13.662], [3.04, 7.002, 12.484], [1.907, 4.936, 14.959], [6.34, 5.907, 15.166], [0.652, 5.33, 18.776], [9.469, 9.522, 15.184], [1.096, 7.2, 16.788], [0.838, 0.118, 13.432], [8.967, 0.053, 12.487], [7.292, 8.593, 15.062], [4.545, 3.957, 14.97]]}, "notes_on_the_results": {"known_limit": "Where our DFT code holds a lanthanide's 4f shell in the core, it uses pslibrary's PAW files with an added f projector. That projector was set by agreement with VASP, so a repeat in VASP isn't wholly independent. "}, "run_times": ["melt and quench of 2 cells with the learned potential PET-MAD, 64 runs (155 atoms): 2,363 to 4,359 s each on 4 vCPUs (AMD EPYC, Intel Xeon).", "r²SCAN relaxation in our DFT code, 127 runs (155 atoms): 109 to 729 s each on 16 vCPUs (AMD EPYC, Intel Xeon).", "HSE06 single point in our DFT code, 4 runs (155 atoms): 402 to 594 s each on 16 vCPUs (AMD EPYC)."]}